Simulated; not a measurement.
{"formula": "RhIrZn2", "space_group": "Cm", "property": "optical response and colour of a metal", "method": {"name": "r²SCAN", "program": "dft", "known_error": "In our tests on 21 metals, its reflectance near 633 nm missed the measured one by 4 percentage points in the median, but by 19 to 28 in copper, TiN and AuAl₂, and in an earlier test by 38 in VN."}, "notes": ["The spectrum is that of independent particles, without local fields or spin–orbit coupling. The free electrons' damping isn't calculated, but taken as 0.1 eV. The transitions between bands are smeared by 0.1 eV, and their lifetimes, which would smooth peaks and dips, are left out.", "A reflectance is a flat surface's at normal incidence, and the colour is that of its mirror reflection in daylight. They and ε are means over polarisations. The film is free-standing and has that mean ε, and the sunlight is AM1.5G. The sphere is far smaller than the wavelength, and a value for a range is a mean over photon energy.", "The lowest plasmon is taken as the first energy at which ε₁ rises through zero with an ε₂ under 2, or under 5 if that zero is sharp. The strongest peak of energy loss can lie far higher. Over 8 eV ε₁ often grazes zero, so the plasmon can be many eV wide, and another zero could have counted. Its energy hasn't been tested against measurement."], "values": {"unscreened_plasma_energy_of_free_electrons_eV": 4.97, "least_unscreened_plasma_energy_over_polarisations_eV": 3.47, "polarisation_of_plasmon_and_onset": "in the direction in which the crystal conducts best", "lowest_plasmon_eV": 13.45, "interband_onset_eV": null, "reflectance_percent": {"450 nm": 62, "550 nm": 61, "633 nm": 59, "650 nm": 59}, "permittivity_at_633_nm": {"ε1": -0.05, "ε2": 27}, "interband_ε2": {"0.5 eV": 39, "0.75 eV": 38, "1 eV": 34, "1.25 eV": 35, "1.5 eV": 33, "2 eV": 27, "3 eV": 14, "5 eV": 7.1}, "plasmonic_quality_−ε1/ε2_at_633_nm": 0.0, "colour_CIELAB": {"L*": 82, "a*": -1, "b*": -1, "C*": 2}, "sunlight_absorbed_by_an_opaque_piece_percent": 38, "daylight_through_a_10_nm_film_percent": 16, "width_of_hyperbolic_range_eV": 0.0, "absorption_of_a_small_sphere_in_water_um2_per_um3": {"400 to 700 nm": 12, "700 to 1350 nm": 4.1}, "mean_interband_ε2_from_800_to_2500_nm": 36}, "structure": {"cell": {"a": 9.59, "b": 2.778, "c": 4.475, "beta": 113.09}, "sites": [["Rh", "2a", 0, 0, 0], ["Ir", "2a", 0.2659, 0, 0.5927], ["Zn", "2a", 0.5175, 0, 0.5057], ["Zn", "2a", 0.7493, 0, 0.0873]], "relaxed_in": "r²SCAN", "starting_structure": "a calculated one from the Alexandria database"}, "ground_state": {"method": "r²SCAN", "program": "dft", "energy_above_hull_meV_per_atom": 43, "magnetic_order": "none"}, "notes_on_the_results": {"notes": ["The free electrons' plasma energy is 4.97 eV (5.7 along b, 5.5 at 25° from c and 3.5 at 48° from a). The plasmon is given for light polarised in the direction in which the crystal conducts best. That polarisation's ε₁ first rises through zero at 1.75 eV, but with an ε₂ of 23 that is too damped to count as a plasmon. The lowest zero that is sharp, or has little loss, is the plasmon at 13.45 eV.", "Up to 8 eV, the mean ε₂ of the transitions between bands has a local peak of 40 at 0.6 eV. For light polarised in the direction in which the crystal conducts best, the ε₂ of the transitions between bands is already over 1 at 0.3 eV, the lowest energy that is looked at, so no onset is given. A clear window, in which it stays under 1 just above the plasmon, is looked for only where the plasmon lies under 5 eV.", "At 633 nm, by axis, ε is −8.1 + 28i at 28° from c, 1.7 + 23i along b and 6.3 + 31i at 51° from a. Depending on the polarisation, the reflectance runs from 55 to 65%, a contrast of 10 points.", "The absorption of a small sphere of it in water has no strong, clear peak between 0.5 and 5 eV, but rises to 54 μm² per μm³ by 5 eV. The sphere's plasmon needs ε₁ near −3.5 and a small ε₂.", "From 4.12 eV to 6.30 eV, ε₁ is negative for one polarisation and positive for another, and that is the widest of several such stretches. But to count as hyperbolic it has to be larger in size than ε₂ in both, and no such range is 0.05 eV wide. Within that stretch it comes nearest at 5.47 eV, where ε is −1.8 + 6.4i at 23° from c and 2.4 + 8.5i along b."]}, "run_times": {"this_property": ["r²SCAN single point with independent-particle optics (4 atoms, 1,152 k-points, 59 bands, k·p interpolation between the k-points): 93 s on 4 vCPUs (AMD EPYC)."]}}